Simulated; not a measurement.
{"formula": "SrLaN4", "space_group": "C2", "property": "Bader charges", "method": {"name": "r²SCAN, with Bader's analysis of the density", "program": "our DFT code", "known_error": "In our tests on over 100 crystals, our DFT code's and VASP's mean charges of an element differed by 0.01 e in the median, and by about 0.3 e at most, in perchlorates, where our DFT code's match a calculation with all the electrons."}, "notes": ["A Bader charge is not an oxidation state: in a salt it's usually smaller, and in an alloy it also counts how the atoms share the space.", "Our own script averages the atoms' charges, and gives any maximum of the density on a bond between two like atoms of a non-metal or metalloid to those atoms.", "Electrons between the atoms, as in an electride, count as an atom's unless the density has a maximum there."], "structure": {"cell": {"a": 6.653, "b": 4.142, "c": 6.72, "beta": 104.31}, "sites": [["Sr", "2a", 0, 0, 0], ["La", "2b", 0, 0.405, 0.5], ["N", "4c", 0.197, 0.8347, 0.6942], ["N", "4c", 0.2011, 0.5643, 0.2063]], "relaxed_in": "r²SCAN", "starting_structure": "a calculated one from the Open Quantum Materials Database"}, "values": {"mean_charges_e": {"Sr": 1.5, "La": 1.77, "N": -0.82}, "mean_basin_volumes_Å3": {"Sr": 16.8, "La": 19.8, "N": 13.3}}, "ground_state": {"method": "r²SCAN", "program": "our DFT code", "energy_above_hull_meV_per_atom": 23, "magnetic_order": "none"}, "run_times": {"this_property": ["Our DFT code, r²SCAN single point with Bader charges (6 atoms, 1,014 k-points): 32 s on 4 vCPUs (AMD EPYC)."]}}